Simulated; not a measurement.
{"formula": "IrSe2F", "space_group": "P3m1", "property": "effective masses", "method": {"name": "r²SCAN+rVV10 without spin–orbit coupling or phonons, as the bare bands' conductivity masses, averaged over each edge's carriers at 300 K", "program": "The DFT code and BoltzTraP2 26.3.1", "known_error": "In our tests against HSE06 with spin–orbit coupling, r²SCAN's mean masses were 8% off for the electrons of 12 semiconductors and 13% off for the holes of nine, which were mostly too light."}, "notes": ["A carrier's mass is the harmonic mean over directions.", "The distance to the next band is the least at one k-point, among the states within 0.1 eV of the edge.", "Spin–orbit coupling on its heavy atoms can change the masses markedly.", "Coordinates of k are in the reciprocal axes of the conventional cell.", "The remaining notes are on the crystal's structure and ground state.", "In our tests on compounds of Rh, Ir, Pd, Pt or Au with oxygen or a halogen, the gap in r²SCAN+rVV10 was typically 30 to 50% narrower than HSE06's, which may itself be too wide.", "With spin–orbit coupling a gap in r²SCAN+rVV10 is usually too narrow, so it needn't be nearer the real one than the gap without."], "caution": "Some of these results are doubtful; see the notes after them.", "structure": {"cell": {"a": 3.787, "c": 6.425}, "sites": [["Ir", "1a", 0, 0, 0], ["Se", "1b", "1/3", "2/3", 0.1526], ["Se", "1c", "2/3", "1/3", 0.791], ["F", "1b", "1/3", "2/3", 0.4328]], "relaxed_in": "r²SCAN+rVV10", "starting_structure": "a calculated one from the Alexandria database"}, "values": {"electron_mass_mₑ": 0.84, "electron_masses_by_direction_mₑ": {"in the ab plane": 0.77, "along c": 1.0}, "electron_density_of_states_mass_mₑ": 1.3, "effective_density_of_conduction_states_at_300_K_per_cm3": 3.7e+19, "conduction_bottom_at": "H", "distance_to_the_next_conduction_band_eV": 1.72, "hole_mass_mₑ": 1.4, "hole_masses_by_direction_mₑ": {"in the ab plane": 1.2, "along c": 2.0}, "hole_density_of_states_mass_mₑ": 5.1, "effective_density_of_valence_states_at_300_K_per_cm3": 2.9e+20, "valence_top_at": "near k = (0.16, 0.01, 0.02)", "distance_to_the_next_valence_band_eV": 0.05}, "ground_state": {"method": "r²SCAN+rVV10", "program": "dft", "energy_above_hull_meV_per_atom": 139, "magnetic_order": "none"}, "notes_on_the_results": {"notes": ["HSE06 puts the valence top near k = (0.08, 0.08, 0), so the holes' masses may differ from these."]}, "run_times": {"this_property": ["r²SCAN+rVV10 single point with band energies, 6 runs (4 atoms, 144 k-points): from 5 s (bands at 1 k-point) to 14 s (bands at 320 k-points) on 4 vCPUs (AMD EPYC), summing to 62 s.", "BoltzTraP2, band interpolation and Boltzmann transport (4 atoms, 3 bands, 563 irreducible k-points): 28 s on 4 vCPUs (Intel Xeon).", "Together these used 6.0 vCPU-minutes."]}}